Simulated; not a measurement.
{"formula": "BaZn4Ge3", "space_group": "P4/mmm", "property": "plasma frequency and Fermi velocity", "method": {"name": "r²SCAN", "program": "The DFT code and BoltzTraP2 26.3.1", "known_error": "In our tests on 28 metals, its plasma frequencies missed the measured ones by 13% in the median and were mostly too high, most of all in the magnets Fe and FeSn, at 1.7 and 2.6 times the measured."}, "notes": ["BoltzTraP2 interpolated the bands from 5544 irreducible k-points. The sums over the Fermi surface are at 300 K, without spin–orbit coupling. The plasma frequency is Drude's, unscreened. All electrons are taken to have one mean free path λ, which isn't calculated. Correlations that make electrons heavier are left out."], "structure": {"cell": {"a": 4.509, "c": 7.885}, "sites": [["Ba", "1a", 0, 0, 0], ["Zn", "4i", 0, 0.5, 0.3268], ["Ge", "1b", 0, 0, 0.5], ["Ge", "2h", 0.5, 0.5, 0.1638]], "relaxed_in": "r²SCAN", "starting_structure": "a calculated one from the Alexandria database"}, "values": {"plasma_frequency_eV": 3.27, "rms_fermi_velocity_1e5_m_per_s": 5.99, "resistivity_times_mean_free_path_1e-16_ohm_m2": 30.6, "lowest_plasma_frequency_eV": 3.1, "highest_plasma_frequency_eV": 3.36, "resistivity_times_mean_free_path_along_best_axis_1e-16_ohm_m2": 30.4, "resistivity_times_mean_free_path_along_worst_axis_1e-16_ohm_m2": 31.2}, "ground_state": {"method": "r²SCAN", "program": "dft", "energy_above_hull_meV_per_atom": 33, "magnetic_order": "none"}, "notes_on_the_results": {"notes": ["The plasma frequency is 3.36 eV in the ab plane and 3.10 along c, with a root mean square of 3.27. On their own k-mesh, these sums have 0.23 states per eV and atom at the Fermi level.", "The resistivity times λ is 30.4 × 10⁻¹⁶ Ω m² in the ab plane and 31.2 along c, with a harmonic mean of 30.6."]}, "run_times": {"this_property": ["r²SCAN single point with band energies, 2 runs (8 atoms, 294 k-points): 18 s (bands at 60 k-points) and 18 s (bands at 135 k-points) on 4 vCPUs (AMD EPYC).", "r²SCAN single point with band energies, 10 runs (8 atoms, 294 k-points): from 8 s (bands at 320 k-points) to 39 s (bands at 2,772 k-points) on 16 vCPUs (AMD EPYC), summing to 3.0 min.", "BoltzTraP2, band interpolation and Boltzmann transport, 5 runs (8 atoms, 5 bands): from 7 s (60 irreducible k-points) to 46 s (2,040 irreducible k-points) on 4 vCPUs (AMD EPYC), summing to 85 s.", "BoltzTraP2, band interpolation and Boltzmann transport (8 atoms, 5 bands, 5,544 irreducible k-points): 2.5 min on 32 vCPUs (AMD EPYC).", "Together these used 2.3 vCPU-hours."]}}